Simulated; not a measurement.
{"formula": "Y2AgZn4Ga3", "space_group": "P-4m2", "property": "electric field gradients and quadrupole couplings", "method": {"name": "r²SCAN", "program": "dft", "known_error": "In our tests on 74 crystals, 83 quadrupole couplings of various elements lay typically 10% from the measured ones, and within 25% four times in five, though small ones can be far off."}, "notes": ["The gradients are for atoms at rest. Vzz is the tensor's principal value of largest size. A coupling is the size of eQVzz/h, for the isotope's tabulated quadrupole moment Q (Stone, IAEA, INDC(NDS)-0833, 2021). A site's number counts its element's sites in the structure's order.", "At Y, Ag, Zn1, Zn2 and Zn3, a coarser mesh of k-points may change the gradient by up to a quarter, or by 0.04 × 10²¹ V/m² where it is small."], "caution": "Some of these results are doubtful; see the notes after them.", "structure": {"cell": {"a": 4.145, "c": 10.632}, "sites": [["Y", "2g", 0, 0.5, 0.2557], ["Ag", "1a", 0, 0, 0], ["Zn", "1c", 0.5, 0.5, 0.5], ["Zn", "1d", 0, 0, 0.5], ["Zn", "2g", 0, 0.5, 0.8599], ["Ga", "1b", 0.5, 0.5, 0], ["Ga", "2g", 0, 0.5, 0.6359]], "relaxed_in": "r²SCAN", "starting_structure": "a calculated one from the Alexandria database"}, "values": {"sites": {"Y": {"Vzz_1e21_V_per_m2": 3.91, "asymmetry": 0.54}, "Ag": {"Vzz_1e21_V_per_m2": -3.21, "asymmetry": 0.0}, "Zn1": {"Vzz_1e21_V_per_m2": -2.47, "asymmetry": 0.0, "isotope": "67Zn", "quadrupole_coupling_size_MHz": 7.28, "highest_NQR_line_MHz": 2.18}, "Zn2": {"Vzz_1e21_V_per_m2": -2.19, "asymmetry": 0.0, "isotope": "67Zn", "quadrupole_coupling_size_MHz": 6.45, "highest_NQR_line_MHz": 1.94}, "Zn3": {"Vzz_1e21_V_per_m2": 0.48, "asymmetry": 0.87, "isotope": "67Zn", "quadrupole_coupling_size_MHz": 1.42, "highest_NQR_line_MHz": 0.384}, "Ga1": {"Vzz_1e21_V_per_m2": -2.95, "asymmetry": 0.0, "Vzz_axis": "along c", "isotope": "69Ga", "quadrupole_coupling_size_MHz": 12.2, "highest_NQR_line_MHz": 6.11}, "Ga2": {"Vzz_1e21_V_per_m2": 0.77, "asymmetry": 0.48, "Vzz_axis": "along c (towards a neighbouring Zn)", "isotope": "69Ga", "quadrupole_coupling_size_MHz": 3.2, "highest_NQR_line_MHz": 1.66}}}, "ground_state": {"method": "r²SCAN", "program": "dft", "energy_above_hull_meV_per_atom": 33, "magnetic_order": "none"}, "notes_on_the_results": {"notes": ["By Löwdin's projections, Ga1's p orbital along the axis of Vzz holds 1.07 electrons, and the two across it 1.02 each on average; Ga2's p orbital along the axis of Vzz holds 1.08 electrons, and the two across it 1.09 each on average. These counts move charge from anions to cations, so they compare only between sites with like neighbours, and to about 0.03 electron. In our tests an imbalance of under 0.2 electron followed the gradient poorly.", "Where the asymmetry is near 1, Vzz's sign and axis say little."]}, "run_times": {"this_property": ["r²SCAN single point with electric field gradients (10 atoms, 2,250 k-points): 32 s on 16 vCPUs (AMD EPYC).", "r²SCAN single point with electric field gradients (10 atoms, 968 k-points): 52 s on 4 vCPUs (AMD EPYC).", "r²SCAN single point (10 atoms, 486 k-points): 49 s on 4 vCPUs (AMD EPYC).", "Together these used 15 vCPU-minutes."]}}